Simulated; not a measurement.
{"series": "The midpoint of the slip by 1/6[1 1 -2] on (1 1 1) in fcc Ni(1−x)W(x)", "what_changes": "the composition", "about": "These values are gathered from the members' own records, and the series may have further members that aren't given here. A pair of members is compared in the methods that have both. The methods disagree on it if two put it in opposite orders, each by more than any stated margin, and it's otherwise too close to tell if one is within that margin. Signs are counted likewise. A percentage is null where the mean size is within the margin. Agreement between methods doesn't show that they're right.", "quantities": [{"quantity": "the fault's energy, in mJ/m²", "methods_and_checks": ["The energy of slip hasn't been checked against measurements."], "members": [{"member": "x = 0"}, {"member": "x = 0.083"}]}]}